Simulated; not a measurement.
{"formula": "La2MnVS6", "space_group": "P2_1/c", "property": "magnetic moments under pressure", "method": {"name": "r²SCAN, from cells of slightly less and more volume with the shape and atoms relaxed, at 0 K", "program": "dft", "known_error": "In our tests of r²SCAN on three strongly magnetic metals, the net moment's fall with pressure was within 12% of the measured one in two of them, but three times too small in YFe₂, and in 29 crystals whose d ln m/d ln V was 1 or more, another meta-GGA found no magnetic order in half, and typically differed by a factor of two in the rest."}, "notes": ["The remaining notes are on the crystal's structure and ground state.", "r²SCAN can give a metal moments that are too large, or that the real one lacks, and can choose the wrong order."], "caution": "The crystal's structure or ground state is in some doubt; see the notes after the results.", "structure": {"cell": {"a": 6.416, "b": 7.18, "c": 11.149, "beta": 124.96}, "sites": [["La", "4e", 0.2862, 0.0975, 0.7494], ["Mn", "2a", 0, 0, 0], ["V", "2d", 0.5, 0, 0.5], ["S", "4e", 0.1457, 0.0209, 0.249], ["S", "4e", 0.2393, 0.6837, 0.049], ["S", "4e", 0.3641, 0.191, 0.0467]], "relaxed_in": "r²SCAN", "starting_structure": "a calculated one from the Alexandria database"}, "values": {"log_moment_slope_with_log_volume": 0.31, "hydrostatic_bulk_modulus_GPa": 78.0}, "ground_state": {"method": "r²SCAN", "program": "dft", "energy_above_hull_meV_per_atom": 22, "magnetic_order": "ferromagnetic"}, "notes_on_the_results": {"notes": ["With 2% less and more volume (steps of 0.02 in ln V), and the shape and atoms relaxed, in the same magnetic order, the pressure changes by +1.63 and −1.49 GPa, which is a bulk modulus of 78.0 GPa. Each 1% of volume changes a by 0.46%, b by 0.31% and c by 0.29%, and the angles too.", "The integral of the spin density's size, which is 0.67 μB per atom, changes by −0.59% when squeezed and by +0.63% when stretched, so d ln m/d ln V is 0.31. The net moment doesn't change.", "The remaining notes are on the crystal's structure and ground state.", "The ground state's bands, in r²SCAN, touch or overlap only slightly, and that functional can close a real gap."]}, "run_times": {"this_property": ["r²SCAN relaxation in a fixed cell, 9 runs (20 atoms, 200 k-points, spin-polarised): from 68 s (1 step) to 2.5 min (4 steps) on 16 vCPUs (AMD EPYC), summing to 16 min."]}}